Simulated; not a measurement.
{"formula": "VMoPt4", "space_group": "Pmmm", "property": "magnetocrystalline anisotropy and orbital moments", "method": {"name": "r²SCAN with spin–orbit coupling, in the projected form, by second variation, summed by tetrahedra", "program": "dft", "known_error": "On 20 ferromagnetic metals in our tests, given their measured structures and orders, it had the measured easy direction for 16 and the anisotropy constant within a factor of two for 10, but another order can reverse its sign. r²SCAN has no unique form for spins that can tilt. On 60 random magnets with small cells, in the DFT code but with smearing, older PAW data and coarser k-meshes, the spin–orbit part in its multicollinear form, which we trust less, differed from the projected form's by a median of 21%, and had the other sign for 6. In the projected form, second variation came within 10% of self-consistent runs for 56 of the 58 of those that had both."}, "notes": ["With so heavy an element, second variation can be a third off a self-consistent result.", "The anisotropy is for 0 K, and includes the dipolar energy. We haven't tested the orbital moments against measurements.", "An element's sites are numbered as they come in the structure."], "caution": "The crystal's structure or ground state is in some doubt; see the notes after the results.", "structure": {"cell": {"a": 2.747, "b": 3.898, "c": 8.318}, "sites": [["V", "1a", 0, 0, 0], ["Mo", "1h", 0.5, 0.5, 0.5], ["Pt", "2q", 0, 0, 0.3355], ["Pt", "2t", 0.5, 0.5, 0.1613]], "relaxed_in": "r²SCAN", "starting_structure": "a calculated one from the Open Quantum Materials Database"}, "values": {"anisotropy_constant_MJ_per_m3": 0.11, "anisotropy_energy_meV_per_magnetic_atom": 0.063, "easy_axis": "c", "hard_axis": "b", "direction_is_clear_of_the_k_point_error": false, "orbital_moments_μB": {"spins along c": {"V": 0.074, "Pt1": 0.002}, "spins along a": {"V": -0.005, "Pt1": 0.009}}}, "ground_state": {"method": "r²SCAN", "program": "dft", "energy_above_hull_meV_per_atom": 0, "magnetic_order": "antiferromagnetic"}, "notes_on_the_results": {"notes": ["In the calculated order, spins are opposed in all of the V–V pairs at 2.75 Å and in all at 3.90 Å. The real crystal's pattern can be another.", "Spin–orbit coupling is added to the collinear state by second variation. In r²SCAN the spin moments within atomic spheres are V ±1.17, Pt1 ±0.03 μB.", "The easiest direction comes out as c. Spins along a cost 0.063 meV per magnetic atom more, and along b, the hardest, 0.438. The barrier between the first two is K = 0.113 MJ/m³, to within about 0.157 from the k-points and how they are summed. K is too near its error, so which direction is easier isn't settled.", "In meV per magnetic atom, the energy along a less that along c is made of +0.227 from spin–orbit coupling in second variation with smearing, −0.175 from removing the smearing and +0.011 from the dipolar fields between the atoms (without a sample's shape). Half the change in each element's spin–orbit energy is V −0.178, Mo +0.073, Pt +0.379. That splits what two elements cause together equally between them, and would add up to the first part if second order were exact. The shares leave out what removing the smearing adds, so they are at best a rough guide to which element causes the anisotropy.", "Orbital moments are means over a site's atoms, projected on orthogonalised (Löwdin) atomic orbitals, in second variation, and positive where parallel to the atom's spin.", "The dipolar part is summed over the spin density of the run without spin–orbit coupling. It leaves out each atom's field on itself, taking an atom to be all the points that lie nearest to it.", "In its projected form, r²SCAN sees the spin density only along the direction that is being tested, so a tilt of the spins away from that direction has no exchange field.", "The finest k-mesh has 6,912 points. The directions' energies are summed on it by tetrahedra, which have no smearing but converge more slowly with the k-mesh. The density, the spin and orbital moments and the elements' shares have a Gaussian smearing of 0.1 eV. The PAW data and the cutoff, of 627 eV, are the defaults of the DFT code.", "The remaining notes are on the crystal's structure and ground state.", "Only some starts reach its moments, and DFT often gives such a metal moments that the real one lacks, so this one's may not be real."]}, "run_times": {"this_property": ["r²SCAN single point (12 atoms, 256 k-points, spin-polarised): 34 s on 8 vCPUs (Intel Xeon).", "NumPy and SciPy, dipolar sum over the spin density: 7 s on 8 vCPUs (Intel Xeon).", "r²SCAN single point with force-theorem magnetic anisotropy, continued from the converged state, 3 runs (12 atoms, 256 k-points, spin-polarised): from 92 s to 15 min (6,912-point k-mesh for the non-self-consistent bands) on 8 vCPUs (Intel Xeon), summing to 22 min.", "Together these used 3.0 vCPU-hours."]}}